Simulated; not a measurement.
{"formula": "GdOBr", "space_group": "P4/nmm", "property": "band gap", "method": {"name": "HSE06, without phonons or spin–orbit coupling", "program": "dft"}, "notes": ["HSE06 with spin–orbit coupling isn't set up here for magnets.", "The remaining notes are on the crystal's structure and ground state.", "r²SCAN+rVV10 can choose the wrong magnetic order, or give one to a crystal that really has none."], "structure": {"origin_choice": 2, "cell": {"a": 3.883, "c": 8.094}, "sites": [["Gd", "2c", 0.25, 0.25, 0.1434], ["O", "2a", 0.75, 0.25, 0], ["Br", "2c", 0.25, 0.25, 0.6596]], "relaxed_in": "r²SCAN+rVV10", "starting_structure": "a calculated one from the Materials Project"}, "values": {"band_gap_eV": 5.56, "gap_type": "direct", "valence_top_at": "Γ", "conduction_bottom_at": "Γ", "least_direct_gap_eV": 5.56, "band_gap_with_spin_orbit_eV": null}, "ground_state": {"method": "r²SCAN+rVV10", "program": "dft", "energy_above_hull_meV_per_atom": 0, "band_gap_eV": 4.21, "magnetic_order": "antiferromagnetic"}, "notes_on_the_results": {"on_the_method": {"known_error": "In our tests on crystals other than halides to which it gave 4 to 6 eV, HSE06 missed 14 measured band gaps by 0.4 eV on average, nearly always too narrow, and 28 edges of absorption by as much, either way."}}, "run_times": {"this_property": ["HSE06 single point with band energies (6 atoms, 75 k-points, bands at 6 k-points, spin-polarised): 28 s on 16 vCPUs (AMD EPYC)."]}}